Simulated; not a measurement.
{"formula": "Rb2TeF8", "space_group": "Imm2", "property": "band gap", "method": {"name": "HSE06, without phonons or spin–orbit coupling, but for the values that name the coupling", "program": "dft"}, "notes": ["The change that spin–orbit coupling makes to the gap is from HSE06 made self-consistent with it."], "structure": {"cell": {"a": 5.929, "b": 12.147, "c": 5.164}, "sites": [["Rb", "4d", 0, 0.3221, 0], ["Te", "2a", 0, 0, 0.1141], ["F", "4c", 0.2661, 0, 0.3292], ["F", "4d", 0, 0.1401, 0.3175], ["F", "8e", 0.1983, 0.0967, 0.9147]], "relaxed_in": "r²SCAN", "starting_structure": "a guess, made by putting other elements into another crystal's structure, and relaxing or resizing it with learned potentials"}, "values": {"band_gap_eV": 5.19, "gap_type": "direct", "valence_top_at": "Γ", "conduction_bottom_at": "Γ", "least_direct_gap_eV": 5.19, "band_gap_with_spin_orbit_eV": 5.2, "least_direct_gap_with_spin_orbit_eV": 5.2}, "ground_state": {"method": "r²SCAN", "program": "dft", "energy_above_hull_meV_per_atom": 0, "band_gap_eV": 3.73, "band_gap_with_spin_orbit_eV": 3.74, "magnetic_order": "none"}, "notes_on_the_results": {"on_the_method": {"known_error": "In our tests on ten ionic halides to which it gave 4 to 6 eV, HSE06 was 1.1 to 2.6 eV narrower than the measured band gap."}}, "run_times": {"this_property": ["HSE06 single point with band energies (11 atoms, 32 k-points, bands at 3 k-points): 19 s on 16 vCPUs (Intel Xeon).", "HSE06 single point (11 atoms, 32 k-points): 6 s on 16 vCPUs (Intel Xeon).", "HSE06+SOC single point (11 atoms, 32 k-points): 40 s on 16 vCPUs (AMD EPYC).", "Together these used 17 vCPU-minutes."]}}